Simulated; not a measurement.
{"formula": "Rb3Au2I", "space_group": "I4/mmm", "property": "refractive index and optical absorption", "method": {"name": "r²SCAN by independent particles, moved to HSE06's gap, without excitons, local fields, phonons or spin–orbit coupling", "program": "dft", "known_error": "In our tests on 54 crystals with direct gaps over 1.2 eV, it missed the refractive index measured below the gap by 3% on average, while Abbe numbers were about a quarter too high, and absorption near the edge was often only half the measured."}, "notes": ["The onsets share the error of HSE06's gap. In our tests on 150 semiconductors to which it gave 1 to 4 eV, HSE06 missed the measured gap by 0.3 eV on average, and was up to about 1 eV too narrow in ionic ones.", "Coordinates of k are in the reciprocal axes of the conventional cell.", "The remaining notes are on the crystal's structure and ground state.", "In an intermetallic compound, boride, carbide or silicide of a transition metal, the gap in r²SCAN can be too wide as well as too narrow."], "structure": {"cell": {"a": 5.054, "c": 21.341}, "sites": [["Rb", "2a", 0, 0, 0], ["Rb", "4e", 0, 0, 0.3291], ["Au", "4e", 0, 0, 0.1666], ["I", "2b", 0, 0, 0.5]], "relaxed_in": "r²SCAN", "starting_structure": "a calculated one from the Alexandria database"}, "values": {"refractive_index_at_long_wavelengths": 1.94, "electronic_permittivity": 3.76, "refractive_index_at_589_nm": 2.07, "refractive_index_at_589_nm_by_polarisation": {"across c": 2.08, "along c": 2.06}, "birefringence_at_long_wavelengths": 0.009, "birefringence_at_589_nm": 0.025, "abbe_number": 8.2, "onset_of_direct_absorption_at_1_per_μm_eV": 3.27, "onset_above_band_gap_eV": 0.06, "onset_of_direct_absorption_at_10_per_μm_eV": 3.31, "direct_absorption_at_589_nm_per_μm": 0, "efficiency_of_an_ideal_solar_cell_0.5_μm_thick_by_direct_absorption_percent": 2.4}, "ground_state": {"method": "r²SCAN", "program": "dft", "energy_above_hull_meV_per_atom": 64, "magnetic_order": "none"}, "notes_on_the_results": {"notes": ["Every transition is moved up by 0.17 eV, which makes the least direct gap 3.27 eV, as in HSE06. The band gap in HSE06 is 3.21 eV, and without phonons nothing is absorbed between the two.", "The transition across r²SCAN's least direct gap, at a point near k = (0.46, 0, 0.89), is allowed: its Kane energy 2|p|²/m is 2.81 eV, as a mean over polarisations (4.2 across c and 0.00 along c).", "Up to 10 eV, the mean ε₂, smoothed by 0.1 eV, has peaks of 6.4 at 4.2 eV, 5.0 at 5.0 eV, 4.2 at 5.9 eV and 2.4 at 9.0 eV."]}, "run_times": {"this_property": ["HSE06 single point with band energies (6 atoms, 25 k-points, bands at 6 k-points): 16 s on 16 vCPUs (Intel Xeon).", "r²SCAN single point with independent-particle optics (6 atoms, 64 k-points, 87 bands, k·p interpolation between the k-points): 47 s on 4 vCPUs (Intel Xeon).", "r²SCAN single point with independent-particle optics (6 atoms, 64 k-points, 1 k-point for the optics, 18 empty bands): 16 s on 4 vCPUs (Intel Xeon).", "Together these used 8.5 vCPU-minutes."]}}